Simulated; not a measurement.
{"formula": "BaI2", "space_group": "P-62m", "property": "band gap under pressure", "method": {"name": "r²SCAN+rVV10, from cells of slightly less and more volume with the shape and atoms relaxed, at 0 K", "program": "dft", "known_error": "In our tests of r²SCAN on nine mostly stiff crystals without moments, the gap's dE/d ln V was on average 1.0 eV from the measured one and its dE/dP 7 meV per GPa, though a soft crystal's error per GPa can be many times that."}, "notes": ["The slopes leave out spin–orbit coupling, which can change them.", "The remaining notes are on the crystal's structure and ground state.", "The gap of a halide in r²SCAN+rVV10 is typically 25 to 35% too narrow, by our tests.", "With spin–orbit coupling a gap in r²SCAN+rVV10 is usually too narrow, so it needn't be nearer the real one than the gap without."], "values": {"gap_slope_with_pressure_meV_per_GPa": -92.9, "gap_slope_with_log_volume_eV": 2.42, "least_direct_gap_slope_with_log_volume_eV": 2.42, "hydrostatic_bulk_modulus_GPa": 26.1}, "structure": {"cell": {"a": 9.151, "c": 5.142}, "sites": [["Ba", "1a", 0, 0, 0], ["Ba", "2d", "1/3", "2/3", 0.5], ["I", "3f", 0.4072, 0, 0], ["I", "3g", 0.7431, 0, 0.5]], "relaxed_in": "r²SCAN+rVV10", "starting_structure": "a calculated one from the Materials Project"}, "ground_state": {"method": "r²SCAN+rVV10", "program": "dft", "energy_above_hull_meV_per_atom": 0, "band_gap_eV": 3.35, "band_gap_with_spin_orbit_eV": 3.0, "magnetic_order": "none"}, "notes_on_the_results": {"notes": ["With 2% less and more volume (steps of 0.02 in ln V), and the shape and atoms relaxed, the pressure changes by +0.55 and −0.50 GPa, which is a bulk modulus of 26.1 GPa. Each 1% of volume changes a by 0.27% and c by 0.46%.", "The r²SCAN+rVV10 gap changes by −50 meV when squeezed and by +47 meV when stretched, so dE/d ln V is 2.42 eV and dE/dP is −92.9 meV per GPa.", "The gap stays direct, so the least direct gap has nearly the same slope."]}, "run_times": {"this_property": ["r²SCAN+rVV10 relaxation in a fixed cell, 5 runs (9 atoms, 128 k-points): from 10 s to 22 s (both of those: 1 step) on 16 vCPUs (AMD EPYC), summing to 82 s.", "r²SCAN+rVV10 single point with band energies, 3 runs (9 atoms, 45 k-points, bands at 24 k-points): 17 to 27 s each on 4 vCPUs (AMD EPYC), summing to 63 s.", "Together these used 26 vCPU-minutes."]}}